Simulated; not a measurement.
{"formula": "NbOBr2Cl", "space_group": "C2", "property": "electric field gradients and quadrupole couplings", "method": {"name": "r²SCAN+rVV10", "program": "dft", "known_error": "In our tests on 74 crystals, 83 quadrupole couplings of various elements lay typically 10% from the measured ones, and within 25% four times in five, though small ones can be far off."}, "notes": ["The gradients are for atoms at rest. Vzz is the tensor's principal value of largest size. A coupling is the size of eQVzz/h, for the isotope's tabulated quadrupole moment Q (Stone, IAEA, INDC(NDS)-0833, 2021). A site's number counts its element's sites in the structure's order.", "The remaining notes are on the crystal's structure and ground state.", "The gap of a halide in r²SCAN+rVV10 is typically 25 to 35% too narrow, by our tests."], "caution": "Some of these results are doubtful; see the notes after them.", "values": {"sites": {"Nb": {"Vzz_1e21_V_per_m2": -20.2, "asymmetry": 0.27, "isotope": "93Nb", "quadrupole_coupling_size_MHz": 156, "highest_NQR_line_MHz": 25.9}, "O": {"Vzz_1e21_V_per_m2": -1.63, "asymmetry": 0.49, "isotope": "17O", "quadrupole_coupling_size_MHz": 1.01, "highest_NQR_line_MHz": 0.29}, "Br1": {"Vzz_1e21_V_per_m2": -25.0, "asymmetry": 0.25, "isotope": "79Br", "quadrupole_coupling_size_MHz": 186, "highest_NQR_line_MHz": 94.2}, "Br2": {"Vzz_1e21_V_per_m2": 16.4, "asymmetry": 0.92, "isotope": "79Br", "quadrupole_coupling_size_MHz": 123, "highest_NQR_line_MHz": 69.5}, "Cl": {"Vzz_1e21_V_per_m2": 7.45, "asymmetry": 0.86, "Vzz_axis": "towards a neighbouring Nb", "isotope": "35Cl", "quadrupole_coupling_size_MHz": 14.7, "highest_NQR_line_MHz": 8.23}}}, "structure": {"cell": {"a": 12.923, "b": 3.888, "c": 11.196, "beta": 117.55}, "sites": [["Nb", "4c", 0.1232, 0, 0.1997], ["O", "4c", 0.1126, 0.5435, 0.1837], ["Br", "4c", 0.1095, 0.0598, 0.9517], ["Br", "4c", 0.0993, 0.0513, 0.4024], ["Cl", "4c", 0.1787, 0.5524, 0.7145]], "relaxed_in": "r²SCAN+rVV10", "starting_structure": "a calculated one from the Open Quantum Materials Database"}, "ground_state": {"method": "r²SCAN+rVV10", "program": "dft", "energy_above_hull_meV_per_atom": 1, "magnetic_order": "none"}, "notes_on_the_results": {"notes": ["By Löwdin's projections, Cl's p orbital along the axis of Vzz holds 1.67 electrons, and the two across it 1.81 each on average. These counts move charge from anions to cations, so they compare only between sites with like neighbours, and to about 0.03 electron. In our tests an imbalance of under 0.2 electron followed the gradient poorly.", "Where the asymmetry is near 1, Vzz's sign and axis say little."]}, "run_times": {"this_property": ["r²SCAN+rVV10 single point with electric field gradients (10 atoms, 160 k-points): 13 s on 16 vCPUs (Intel Xeon).", "r²SCAN+rVV10 single point (10 atoms, 160 k-points): 16 s on 16 vCPUs (Intel Xeon).", "Together these used 7.7 vCPU-minutes."]}}